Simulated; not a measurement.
{"formula": "Sr2ZnTe2F2", "space_group": "P-4m2", "property": "relaxed structure and formation energy", "method": {"name": "r²SCAN", "program": "dft", "known_error": "On compounds other than oxides and halides in our tests, it missed measured formation enthalpies by 0.06 eV per atom and volumes by 1.6% on average. Its competing phases and elements may have used any of our builds. Put on one zero, their energies agreed within 0.13 meV per atom in nine of ten, but about one magnetic run in fifty ended in another state."}, "notes": ["A learned potential took the relaxation's first steps, and DFT finished it. No distortion of lower symmetry was looked for, except any that an order of spins or orbitals brings, so the crystal may be unstable against one.", "The values with spin–orbit coupling rest on a further run, with no atom moved. All the others leave it out.", "The hull is built from a list of measured and predicted phases of these elements, in the same method. Most of those were relaxed by a learned potential and then loosely by DFT, which in a few left the potential's cell as it was.", "A label such as F1 counts that element's sites, in the structure's order.", "Our list of phases has no other structure of this formula, so none was compared.", "The gap in r²SCAN is typically 20 to 30% too narrow, by our tests.", "With spin–orbit coupling a gap in r²SCAN is usually too narrow, so it needn't be nearer the real one than the gap without."], "values": {"formation_energy_eV_per_atom": -2.537, "energy_above_hull_meV_per_atom": 26, "cohesive_energy_eV_per_atom": 4.16, "band_gap_eV": 2.28, "gap_is_direct": false, "least_direct_gap_eV": 2.3, "density_g_per_cm3": 5.27, "volume_Å3_per_atom": 24.01, "magnetic_order": "none", "formation_energy_with_spin_orbit_eV_per_atom": -2.532, "band_gap_with_spin_orbit_eV": 2.07, "least_direct_gap_with_spin_orbit_eV": 2.07, "dimensions_of_bonding": 3, "is_polar": false, "nearest_neighbours_Å": {"Sr–F": 2.51, "Zn–Te": 2.66}, "neighbours": {"Sr": "4 F at 2.51 Å and 4 Te at 3.46 Å [SrF₄Te₄ square antiprism]", "Zn": "4 Te at 2.66 Å [ZnTe₄ tetrahedron, angles 105 to 112°]", "Te": "2 Zn at 2.66 Å (105° apart) and 4 Sr at 3.46 Å", "F1": "4 Sr at 2.51 Å", "F2": "4 Sr at 2.51 Å"}, "shortest_distances_of_other_pairs_Å": {"Sr–Zn": 3.95}, "lowest_mixture_of_other_formulas": [{"formula": "SrF2", "space_group": "Fm-3m", "share_of_atoms": 0.429, "formation_energy_eV_per_atom": -4.24, "structure_is_from": "the Materials Project"}, {"formula": "SrTe", "space_group": "Fm-3m", "share_of_atoms": 0.286, "formation_energy_eV_per_atom": -2.041, "structure_is_from": "the Materials Project"}, {"formula": "ZnTe", "space_group": "F-43m", "share_of_atoms": 0.286, "formation_energy_eV_per_atom": -0.568, "structure_is_from": "the Materials Project"}], "energy_above_that_mixture_meV_per_atom": 26}, "structure": {"cell": {"a": 4.24, "c": 9.348}, "sites": [["Sr", "2g", 0, 0.5, 0.3569], ["Zn", "1a", 0, 0, 0], ["Te", "2g", 0, 0.5, 0.8273], ["F", "1c", 0.5, 0.5, 0.5], ["F", "1d", 0, 0, 0.5]], "relaxed_in": "r²SCAN", "before_relaxation": {"source": "a calculated one from the Open Quantum Materials Database", "space_group": "P-4m2", "cell": {"a": 4.222, "c": 9.351}, "sites": [["Sr", "2g", 0, 0.5, 0.3544], ["Zn", "1a", 0, 0, 0], ["Te", "2g", 0, 0.5, 0.8266], ["F", "1c", 0.5, 0.5, 0.5], ["F", "1d", 0, 0, 0.5]]}}, "notes_on_the_results": {"notes": ["Through its 4 Te and 4 F, Sr shares faces with 4 Sr, edges with 4 Sr and 2 Zn, and corners with 4 Sr and 4 Zn. Through its 4 Te, Zn shares edges with 4 Sr, and corners with 8 Sr and 4 Zn (Zn–Te–Zn 105°).", "The formation energy is relative to fcc Sr (ferromagnetic in r²SCAN, unlike the real metal; the moments lower that metal by about 8 meV per Sr atom), hcp Zn, trigonal Te and F₂ molecules.", "No moments survive from a start with parallel spins.", "The band gap is indirect, from a point near k = (0.29, 0, 0) to Γ. The least direct gap lies at Γ. Here k is in the reciprocal axes of the conventional cell."]}, "run_times": {"relaxation_and_ground_state": ["The learned potential PET-MAD, first guess at the structure, which DFT may not use (7 atoms): 17 s on 4 vCPUs (AMD EPYC).", "r²SCAN single point, 3 runs (7 atoms): from 7 s (75 k-points) to 11 s (256 k-points) on 4 vCPUs (AMD EPYC), summing to 27 s.", "r²SCAN relaxation (7 atoms, 64 k-points, 4 steps): 12 s on 4 vCPUs (AMD EPYC).", "r²SCAN single point with band energies, 2 runs (7 atoms, 64 k-points): 7 s (bands at 10 k-points) and 13 s (bands at 59 k-points) on 4 vCPUs (AMD EPYC).", "r²SCAN+SOC single point with band energies (7 atoms, 75 k-points, bands at 11 k-points): 17 s on 4 vCPUs (AMD EPYC).", "r²SCAN+SOC single point with band energies (7 atoms, 75 k-points, with a search for the band edges over many further k-points): 8 s on 16 vCPUs (AMD EPYC).", "Together these used 8.3 vCPU-minutes."]}}